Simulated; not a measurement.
{"formula": "Al2O3", "space_group": "R-3c", "property": "sound speeds, the Debye temperature, and rough estimates of the thermal conductivity", "method": {"name": "Christoffel's equation for sound, starting from the crystal as relaxed in revTPSS", "program": "VASP 6.6.1", "run_in": "revTPSS", "by_quantity": ["Debye temperature, longitudinal speed of sound, transverse speed of sound: revTPSS, from the elastic constants"], "in_general": "The elastic constants, from strained cells in the ground state's own method, give the speeds and the Debye temperature. Cahill's model gives the conductivity of a glass, and Slack's formula a rough one for the crystal, with no scattering calculated and the anharmonicity guessed from Poisson's ratio. In our test on 51 measured crystals, with r²SCAN's elastic constants, Slack's was typically off by a factor of 2.6, either way. The ground state's own program gives the stresses. Our own scripts fit the elastic constants to them, and apply the published formulas."}, "structure": {"cell": {"a": 4.783, "c": 13.039}, "sites": [["Al", "12c", 0, 0, 0.1478], ["O", "18e", 0.306, 0, 0.25]], "relaxed_in": "revTPSS", "starting_structure": "a measured one from the Crystallography Open Database"}, "values": {"longitudinal_sound_speed_of_a_polycrystal_in_km/s": 10.68, "shear_sound_speed_of_a_polycrystal_in_km/s": 6.27, "Debye_mean_of_the_sound_speeds_in_km/s": 6.94, "highest_sound_speed_in_any_direction_in_km/s": 11.04, "lowest_sound_speed_in_any_direction_in_km/s": 5.73, "acoustic_impedance_of_a_polycrystal_in_MRayl": 42.0, "Debye_temperature_from_the_elastic_constants_in_K": 1008, "least_lattice_thermal_conductivity_at_300_K_by_Cahill's_model_in_W/(m_K)": 1.79, "lattice_thermal_conductivity_at_300_K_by_Slack's_formula_in_W/(m_K)": 47.8}, "notes_on_the_results": {"notes": ["Sound, from the elastic constants by VASP's revTPSS: in a polycrystal 10.68 km/s lengthwise and 6.27 in shear, from a bulk modulus of 242 GPa, a shear modulus of 155 GPa and a density of 3.93 g/cm³. Its acoustic impedance is 42.0 MRayl.", "The three waves' speeds in km/s are 10.93, 6.58 and 5.73 along a; 10.91, 6.01 and 6.01 along c. Over all directions they range from 5.73 to 11.04.", "Debye temperature: 1008 K, from a mean speed of 6.94 km/s, which is over the single crystal's directions and weights the slowest waves most.", "Cahill's model gives 1.79 W/(m K) at 300 K for the conductivity that its lattice would have as a glass, which is roughly the least that it could have.", "Slack's formula gives 48 W/(m K) at 300 K, for 10 atoms in the primitive cell and a Grüneisen parameter of 1.44, which is only guessed from Poisson's ratio, 0.24. No scattering of phonons was calculated."]}, "run_times": {"this_calculation": ["The learned potential PET-OMat, finite-difference Hessian to precondition DFT's relaxation, 4 runs (10 atoms): 7 to 8 s each on 4 vCPUs (Intel Xeon), summing to 30 s.", "VASP, revTPSS relaxation in a fixed cell for the elastic constants, 4 runs (10 atoms, 6×6×6 k-mesh, 2 steps): 65 to 93 s each on 16 vCPUs, summing to 5.2 min.", "Together these used 84 vCPU-minutes."]}}